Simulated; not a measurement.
{"material": "MoRh₃ on diamond(001)", "family": "contacts to diamond", "design": {"semiconductor": "diamond", "face": "(001)", "contact": "MoRh3", "termination": null}, "name": "MoRh₃ on diamond(001)", "semiconductor": "diamond", "semiconductor_face": "(001)", "contact": "MoRh3", "contact_structure": "relaxed from COD 1523677", "contact_space_group": "P6_3/mmc", "spin": "none, so any magnetic order is left out", "terminating_element": null, "segregated_element": null, "method": "Periodic cells of alternating semiconductor and contact, each with two interfaces and its own orientation of the contact, which takes the strain. The learned potential PET-MAD chose each cell's endings and arrangement. Our DFT code then relaxed all but the semiconductor's middle in r²SCAN (PAW, 480 eV). A barrier joins r²SCAN's Fermi level to the bulk's HSE06 band edges through the electrostatic potential in that middle, with spin–orbit coupling in the valence edge. It and the interface energy are means of the cell's two interfaces. The interface energy is against the bulk semiconductor and the strained contact, whose strain energy is the learned potential's, at the chemical potentials given, which are in the middle of any range that is left free, and against the pure element for any added atoms. That with no reservoir has each cell at the potentials that favour it least, of those that the two crystals allow. A relaxation has settled once its forces are under 0.12 eV/Å and the next step promises under 0.03 eV, or once they are under 0.35 eV/Å and two steps have gained under 0.03 eV.", "check_against_measurements": {"summary": "This method failed its comparison with measurements on such contacts. Against published hole barriers of 38 contacts on bare or terminated diamond, it was 0.62 eV off (root mean square), and 0.31 eV too high on average. The difference between two contacts or terminations was 0.66 eV off, which ties with the 0.67 eV of predicting none. Compounds and interface energies are unchecked. That comparison came before terminated faces were made to keep their order, and a rerun of most of those cases was no better. The calculated gap is 5.30 eV, against a measured 5.47 (as quoted by Baumann and Nemanich, Journal of Applied Physics 83, 2072, 1998). So these values are this method's, and aren't known to be a real contact's.", "properties": {}}, "notes": ["with one cell, the barrier is that of the arrangement found, and another search could give a different one", "every interface is clean and at 0 K; the search lets the outer 3 to 4 Å of each crystal mix, which for a reactive metal can take up most or all of the contact, as that may be only 11 Å thick", "the search is short and can miss the lowest arrangement, and the barriers have no image lowering or band bending", "the k-mesh is shifted to leave out the zone's centre, so states at a band's very edge aren't sampled; a negative barrier means that the Fermi level lies in the band, and its size is rough", "VASP supplied the band edges' small steps from the k-mesh to the true extrema, and the spin–orbit shift"], "electron_barrier_eV": 4.28, "hole_barrier_eV": 1.02, "hse06_band_gap_eV": 5.3, "interface_energy_J_per_m2": 3.51, "interface_energy_with_no_reservoir_J_per_m2": 3.51, "values_are": "means over the cells", "cells_without_a_result": 0, "barrier_standard_error_eV": 0.14, "barrier_standard_error_is": "from the 0.14 eV by which such a contact's cells usually scatter", "chemical_potentials_against_the_elements_eV": {"C": 0.0, "Mo": -0.52, "Rh": -0.17}, "cells": [{"contact_face": "(11-21)", "contact_strains_percent": [6.5, -1.7], "area_angstrom2": 50.7, "formula": "C152Mo12Rh36", "electron_barrier_eV": 4.28, "hole_barrier_eV": 1.02, "interface_energy_J_per_m2": 3.51, "k_mesh": [4, 4, 1], "largest_force_eV_per_angstrom": 0.286, "relaxation_settled": true, "thickest_mixed_layer_angstrom": 0.0, "contact_atoms": 48, "contact_atoms_over_3.6_angstrom_from_the_semiconductors": 32, "structure_from_the_learned_potential": {"lattice_angstrom": [[5.035, 5.035, 0.0], [-5.035, 5.035, 0.0], [-3.716, -0.114, 31.017]], "species": ["Mo", "Rh", "Rh", "Rh", "Rh", "Rh", "Mo", "Rh", "Mo", "Rh", "Rh", "Rh", "C", "C", "C", "C", "C", "C", "C", "C", "C", "C", "C", "C", "C", "C", "C", "C", "C", "C", "C", "C", "C", "C", "C", "C", "C", "C", "C", "C", "C", "C", "C", "C", "C", "C", "C", "C", "C", "C", "C", "C", "C", "C", "C", "C", "C", "C", "C", "C", "C", "C", "C", "C", "C", "C", "C", "C", "C", "C", "C", "C", "C", "C", "C", "C", "C", "C", "C", "C", "C", "C", "C", "C", "C", "C", "C", "C", "C", "C", "C", "C", "C", "C", "C", "C", "C", "C", "C", "C", "C", "C", "C", "C", "C", "C", "C", "C", "C", "C", "C", "C", "C", "C", "C", "C", "C", "C", "C", "C", "C", "C", "C", "C", "C", "C", "C", "C", "C", "C", "C", "C", "C", "C", "C", "C", "C", "C", "C", "C", "C", "C", "C", "C", "C", "C", "C", "C", "C", "C", "C", "C", "C", "C", "C", "C", "C", "C", "C", "C", "C", "C", "C", "C", "Rh", "Rh", "Rh", "Mo", "Rh", "Mo", "Rh", "Rh", "Rh", "Rh", "Rh", "Mo", "Rh", "Rh", "Mo", "Rh", "Rh", "Rh", "Mo", "Rh", "Rh", "Rh", "Mo", "Rh", "Rh", "Rh", "Mo", "Rh", "Rh", "Rh", "Mo", "Rh", "Rh", "Rh", "Mo", "Rh"], "cartesian_positions_angstrom": [[-1.671, 2.53, -11.997], [-1.732, 7.53, -11.986], [4.175, 5.051, -11.97], [-0.902, 5.022, -11.962], [0.84, 3.325, -10.779], [0.85, 8.394, -10.786], [-3.393, 5.845, -10.757], [1.766, 5.916, -10.748], [3.356, 3.841, -9.717], [-0.848, 6.386, -9.619], [-0.866, 1.294, -9.601], [-1.656, 3.827, -9.584], [-3.62, 3.748, -8.866], [1.118, 6.25, -8.856], [1.424, 3.744, -8.849], [1.12, 1.244, -8.844], [1.24, 5.006, -8.02], [1.273, 7.53, -8.029], [-3.788, 5.015, -8.02], [1.271, 2.504, -8.01], [-1.253, 5.068, -8.013], [-1.251, 2.535, -8.011], [-1.248, 7.619, -7.994], [3.766, 4.995, -7.99], [-2.509, 5.066, -7.136], [-0.002, 2.541, -7.135], [-2.501, 7.536, -7.121], [2.535, 7.522, -7.134], [-0.002, 7.574, -7.127], [2.516, 5.051, -7.12], [-0.014, 10.036, -7.125], [-0.013, 5.012, -7.127], [-2.513, 3.777, -6.245], [-0.013, 1.256, -6.247], [0.002, 6.294, -6.232], [2.508, 3.774, -6.226], [2.527, 6.29, -6.218], [-2.512, 6.297, -6.222], [0.003, 3.772, -6.222], [0.004, 8.806, -6.21], [-1.257, 3.779, -5.348], [1.25, 1.261, -5.352], [1.258, 3.781, -5.327], [1.264, 6.297, -5.339], [-3.77, 3.775, -5.338], [-1.256, 6.29, -5.341], [-1.251, 1.258, -5.334], [-1.264, 8.804, -5.338], [1.259, 7.554, -4.446], [1.257, 2.51, -4.451], [-1.256, 5.033, -4.45], [-3.778, 5.038, -4.455], [-1.259, 7.545, -4.447], [-1.26, 2.525, -4.452], [3.776, 5.029, -4.45], [1.259, 5.042, -4.445], [0.0, 0.0, -3.561], [0.0, 2.518, -3.561], [-2.518, 2.518, -3.561], [-2.518, 5.036, -3.561], [2.518, 2.518, -3.561], [2.518, 5.036, -3.561], [0.0, 5.036, -3.561], [0.0, 7.553, -3.561], [0.0, 1.259, -2.67], [0.0, 3.777, -2.67], [-2.518, 3.777, -2.67], [-2.518, 6.294, -2.67], [2.518, 3.777, -2.67], [2.518, 6.294, -2.67], [0.0, 6.294, -2.67], [0.0, 8.812, -2.67], [-3.777, 3.777, -1.78], [1.259, 1.259, -1.78], [-1.259, 1.259, -1.78], [-1.259, 3.777, -1.78], [-1.259, 6.294, -1.78], [3.777, 3.777, -1.78], [1.259, 3.777, -1.78], [1.259, 6.294, -1.78], [-3.777, 5.036, -0.89], [1.259, 2.518, -0.89], [-1.259, 2.518, -0.89], [-1.259, 5.036, -0.89], [-1.259, 7.553, -0.89], [3.777, 5.036, -0.89], [1.259, 5.036, -0.89], [1.259, 7.553, -0.89], [-2.518, 2.518, 0.0], [-2.518, 5.036, 0.0], [0.0, 0.0, 0.0], [0.0, 2.518, 0.0], [0.0, 5.036, 0.0], [0.0, 7.553, 0.0], [2.518, 2.518, 0.0], [2.518, 5.036, 0.0], [-2.518, 3.777, 0.89], [-2.518, 6.294, 0.89], [0.0, 1.259, 0.89], [0.0, 3.777, 0.89], [0.0, 6.294, 0.89], [0.0, 8.812, 0.89], [2.518, 3.777, 0.89], [2.518, 6.294, 0.89], [-1.259, 1.259, 1.78], [-1.259, 3.777, 1.78], [-3.777, 3.777, 1.78], [1.259, 1.259, 1.78], [1.259, 3.777, 1.78], [1.259, 6.294, 1.78], [-1.259, 6.294, 1.78], [3.777, 3.777, 1.78], [-1.259, 2.518, 2.67], [-1.259, 5.036, 2.67], [-3.777, 5.036, 2.67], [1.259, 2.518, 2.67], [1.259, 5.036, 2.67], [1.259, 7.553, 2.67], [-1.259, 7.553, 2.67], [3.777, 5.036, 2.67], [0.0, 0.0, 3.561], [0.0, 2.518, 3.561], [-2.518, 2.518, 3.561], [-2.518, 5.036, 3.561], [2.518, 2.518, 3.561], [2.518, 5.036, 3.561], [0.0, 5.036, 3.561], [0.0, 7.553, 3.561], [2.517, 3.772, 4.446], [2.514, 6.297, 4.448], [-2.513, 3.782, 4.451], [-0.003, 8.809, 4.448], [-0.003, 1.257, 4.454], [-0.003, 3.777, 4.448], [0.006, 6.294, 4.45], [-2.522, 6.292, 4.449], [-1.262, 6.299, 5.338], [3.776, 3.777, 5.339], [1.253, 3.778, 5.326], [3.765, 6.293, 5.336], [-3.773, 3.774, 5.331], [-1.262, 3.778, 5.351], [-3.772, 6.298, 5.344], [1.264, 6.286, 5.352], [-1.265, 7.545, 6.234], [3.764, 5.052, 6.236], [1.272, 2.545, 6.238], [-1.274, 2.495, 6.246], [-1.275, 5.058, 6.243], [1.259, 5.007, 6.24], [-3.766, 5.015, 6.236], [1.272, 7.571, 6.238], [2.526, 2.559, 7.106], [2.508, 4.962, 7.109], [0.006, 2.538, 7.135], [2.51, 7.513, 7.127], [-2.521, 5.007, 7.122], [5.035, 5.056, 7.125], [0.014, 7.581, 7.128], [-0.017, 5.054, 7.136], [0.14, 1.275, 7.964], [-0.163, 8.844, 7.959], [-0.157, 3.806, 7.979], [0.149, 6.335, 7.965], [-2.116, 3.717, 8.699], [-2.909, 6.25, 8.712], [2.112, 6.194, 8.735], [2.945, 3.705, 8.834], [-0.502, 6.662, 9.861], [-0.38, 1.701, 9.878], [0.416, 4.186, 9.897], [0.422, 9.254, 9.891], [2.166, 7.557, 11.073], [2.124, 2.495, 11.083], [2.99, 5.049, 11.102], [-2.109, 5.017, 11.113], [0.48, 5.73, 12.183], [-0.44, 3.209, 12.245], [-0.385, 8.214, 12.186], [0.455, 0.661, 12.181], [2.113, 3.907, 13.366], [-2.01, 6.429, 13.352], [2.929, 6.44, 13.366], [-2.922, 3.916, 13.381], [0.464, 2.085, 14.489], [4.584, 4.613, 14.471], [-0.361, 4.612, 14.481], [0.451, 7.136, 14.492], [-2.905, 5.33, 15.637], [-2.006, 2.818, 15.66], [-2.098, 7.858, 15.652], [2.116, 5.348, 15.641], [0.467, 8.552, 16.748], [-0.448, 6.037, 16.779], [-0.354, 0.996, 16.766], [0.469, 3.524, 16.764], [2.128, 6.77, 17.949], [3.019, 4.223, 17.885], [-2.077, 4.255, 17.946], [-2.934, 6.739, 17.945]]}, "structure_relaxed_in_r2scan": {"lattice_angstrom": [[5.035, 5.035, 0.0], [-5.035, 5.035, 0.0], [-3.672, -0.073, 31.012]], "species": ["Mo", "Rh", "Rh", "Rh", "Rh", "Rh", "Mo", "Rh", "Mo", "Rh", "Rh", "Rh", "C", "C", "C", "C", "C", "C", "C", "C", "C", "C", "C", "C", "C", "C", "C", "C", "C", "C", "C", "C", "C", "C", "C", "C", "C", "C", "C", "C", "C", "C", "C", "C", "C", "C", "C", "C", "C", "C", "C", "C", "C", "C", "C", "C", "C", "C", "C", "C", "C", "C", "C", "C", "C", "C", "C", "C", "C", "C", "C", "C", "C", "C", "C", "C", "C", "C", "C", "C", "C", "C", "C", "C", "C", "C", "C", "C", "C", "C", "C", "C", "C", "C", "C", "C", "C", "C", "C", "C", "C", "C", "C", "C", "C", "C", "C", "C", "C", "C", "C", "C", "C", "C", "C", "C", "C", "C", "C", "C", "C", "C", "C", "C", "C", "C", "C", "C", "C", "C", "C", "C", "C", "C", "C", "C", "C", "C", "C", "C", "C", "C", "C", "C", "C", "C", "C", "C", "C", "C", "C", "C", "C", "C", "C", "C", "C", "C", "C", "C", "C", "C", "C", "C", "Rh", "Rh", "Rh", "Mo", "Rh", "Mo", "Rh", "Rh", "Rh", "Rh", "Rh", "Mo", "Rh", "Rh", "Mo", "Rh", "Rh", "Rh", "Mo", "Rh", "Rh", "Rh", "Mo", "Rh", "Rh", "Rh", "Mo", "Rh", "Rh", "Rh", "Mo", "Rh", "Rh", "Rh", "Mo", "Rh"], "cartesian_positions_angstrom": [[-1.658, 2.524, -11.991], [-1.807, 7.509, -11.988], [4.12, 5.04, -11.978], [-0.91, 5.023, -11.964], [0.848, 3.3, -10.794], [0.772, 8.39, -10.79], [-3.433, 5.827, -10.76], [1.728, 5.935, -10.773], [3.333, 3.846, -9.757], [-0.882, 6.408, -9.636], [-0.895, 1.29, -9.608], [-1.653, 3.85, -9.603], [-3.604, 3.758, -8.875], [1.117, 6.256, -8.863], [1.431, 3.75, -8.846], [1.126, 1.247, -8.834], [1.244, 5.011, -8.025], [1.27, 7.532, -8.035], [-3.786, 5.015, -8.018], [1.264, 2.501, -8.007], [-1.252, 5.057, -8.008], [-1.255, 2.535, -8.008], [-1.258, 7.638, -7.979], [3.766, 4.963, -7.977], [-2.508, 5.056, -7.136], [-0.009, 2.536, -7.133], [-2.503, 7.533, -7.115], [2.532, 7.519, -7.137], [-0.002, 7.58, -7.131], [2.521, 5.037, -7.119], [-0.012, 10.039, -7.125], [-0.012, 5.016, -7.134], [-2.511, 3.771, -6.247], [-0.011, 1.254, -6.241], [-0.003, 6.296, -6.245], [2.512, 3.768, -6.223], [2.522, 6.285, -6.223], [-2.508, 6.288, -6.218], [-0.006, 3.774, -6.225], [0.006, 8.809, -6.209], [-1.262, 3.773, -5.345], [1.256, 1.258, -5.351], [1.255, 3.772, -5.338], [1.256, 6.294, -5.345], [-3.768, 3.783, -5.341], [-1.25, 6.292, -5.338], [-1.258, 1.258, -5.338], [-1.261, 8.808, -5.335], [1.26, 7.555, -4.455], [1.256, 2.512, -4.451], [-1.259, 5.03, -4.45], [-3.775, 5.041, -4.45], [-1.259, 7.55, -4.447], [-1.259, 2.519, -4.449], [3.778, 5.034, -4.449], [1.258, 5.033, -4.452], [0.0, 0.0, -3.561], [0.0, 2.518, -3.561], [-2.518, 2.518, -3.561], [-2.518, 5.036, -3.561], [2.518, 2.518, -3.561], [2.518, 5.036, -3.561], [0.0, 5.036, -3.561], [0.0, 7.553, -3.561], [0.0, 1.259, -2.67], [0.0, 3.777, -2.67], [-2.518, 3.777, -2.67], [-2.518, 6.294, -2.67], [2.518, 3.777, -2.67], [2.518, 6.294, -2.67], [0.0, 6.294, -2.67], [0.0, 8.812, -2.67], [-3.777, 3.777, -1.78], [1.259, 1.259, -1.78], [-1.259, 1.259, -1.78], [-1.259, 3.777, -1.78], [-1.259, 6.294, -1.78], [3.777, 3.777, -1.78], [1.259, 3.777, -1.78], [1.259, 6.294, -1.78], [-3.777, 5.036, -0.89], [1.259, 2.518, -0.89], [-1.259, 2.518, -0.89], [-1.259, 5.036, -0.89], [-1.259, 7.553, -0.89], [3.777, 5.036, -0.89], [1.259, 5.036, -0.89], [1.259, 7.553, -0.89], [-2.518, 2.518, 0.0], [-2.518, 5.036, 0.0], [0.0, 0.0, 0.0], [0.0, 2.518, 0.0], [0.0, 5.036, 0.0], [0.0, 7.553, 0.0], [2.518, 2.518, 0.0], [2.518, 5.036, 0.0], [-2.518, 3.777, 0.89], [-2.518, 6.294, 0.89], [0.0, 1.259, 0.89], [0.0, 3.777, 0.89], [0.0, 6.294, 0.89], [0.0, 8.812, 0.89], [2.518, 3.777, 0.89], [2.518, 6.294, 0.89], [-1.259, 1.259, 1.78], [-1.259, 3.777, 1.78], [-3.777, 3.777, 1.78], [1.259, 1.259, 1.78], [1.259, 3.777, 1.78], [1.259, 6.294, 1.78], [-1.259, 6.294, 1.78], [3.777, 3.777, 1.78], [-1.259, 2.518, 2.67], [-1.259, 5.036, 2.67], [-3.777, 5.036, 2.67], [1.259, 2.518, 2.67], [1.259, 5.036, 2.67], [1.259, 7.553, 2.67], [-1.259, 7.553, 2.67], [3.777, 5.036, 2.67], [0.0, 0.0, 3.561], [0.0, 2.518, 3.561], [-2.518, 2.518, 3.561], [-2.518, 5.036, 3.561], [2.518, 2.518, 3.561], [2.518, 5.036, 3.561], [0.0, 5.036, 3.561], [0.0, 7.553, 3.561], [2.518, 3.777, 4.449], [2.517, 6.295, 4.45], [-2.514, 3.778, 4.456], [0.004, 8.811, 4.45], [0.0, 1.258, 4.455], [-0.003, 3.776, 4.454], [0.001, 6.293, 4.457], [-2.522, 6.296, 4.452], [-1.265, 6.295, 5.334], [3.782, 3.776, 5.335], [1.255, 3.78, 5.328], [3.771, 6.292, 5.333], [-3.771, 3.774, 5.335], [-1.263, 3.777, 5.356], [-3.772, 6.298, 5.352], [1.266, 6.291, 5.35], [-1.26, 7.54, 6.23], [3.765, 5.047, 6.228], [1.272, 2.547, 6.238], [-1.266, 2.491, 6.244], [-1.274, 5.064, 6.249], [1.26, 5.012, 6.244], [-3.77, 5.013, 6.24], [1.274, 7.569, 6.244], [2.53, 2.589, 7.088], [2.517, 4.95, 7.09], [0.009, 2.535, 7.13], [2.514, 7.53, 7.12], [-2.526, 5.017, 7.118], [5.033, 5.044, 7.121], [0.018, 7.575, 7.137], [-0.012, 5.051, 7.15], [0.132, 1.267, 7.946], [-0.17, 8.833, 7.963], [-0.171, 3.79, 7.99], [0.141, 6.329, 7.975], [-2.123, 3.702, 8.714], [-2.882, 6.261, 8.72], [2.141, 6.18, 8.748], [2.961, 3.705, 8.868], [-0.469, 6.651, 9.884], [-0.344, 1.724, 9.872], [0.487, 4.196, 9.903], [0.411, 9.286, 9.907], [2.168, 7.563, 11.076], [2.174, 2.51, 11.09], [3.065, 5.077, 11.1], [-2.119, 5.027, 11.103], [0.514, 5.746, 12.202], [-0.425, 3.207, 12.246], [-0.33, 8.21, 12.177], [0.507, 0.678, 12.195], [2.127, 3.913, 13.382], [-1.956, 6.435, 13.353], [2.928, 6.459, 13.367], [-2.917, 3.93, 13.376], [0.5, 2.099, 14.497], [4.574, 4.645, 14.476], [-0.312, 4.627, 14.479], [0.487, 7.169, 14.495], [-2.902, 5.344, 15.63], [-1.954, 2.832, 15.648], [-2.102, 7.886, 15.645], [2.12, 5.378, 15.627], [0.501, 8.583, 16.748], [-0.459, 6.077, 16.771], [-0.307, 1.018, 16.757], [0.493, 3.564, 16.742], [2.114, 6.8, 17.93], [3.045, 4.271, 17.878], [-2.084, 4.303, 17.948], [-2.928, 6.766, 17.922]]}}], "run_times": ["structure search with the learned potential PET-MAD, 2 runs (200 to 238 atoms): 1,223 to 1,524 s each on 16 vCPUs (AMD EPYC).", "r²SCAN relaxation in our DFT code (200 atoms): 395 s on 16 vCPUs (AMD EPYC).", "r²SCAN single point in our DFT code (200 atoms): 874 s on 16 vCPUs (Intel Xeon)."]}